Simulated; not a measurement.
{"formula": "TlBS3", "space_group": "P2_1/c", "property": "Seebeck coefficient against doping and temperature", "of": {"carriers": "electrons"}, "method": {"name": "Boltzmann equation at a constant relaxation time, on HSE06's bands with spin–orbit coupling, as our own script fitted them to its levels and r²SCAN's", "program": "The DFT code and BoltzTraP2 26.3.1", "known_error": "In our only tests with gaps over 1 eV in r²SCAN, on three oxides and TiCoSb, whose gaps reach 2.2 eV, it fell short of all 14 measured coefficients, typically by a third."}, "notes": ["BoltzTraP2 interpolated the bands from 224 k-points that symmetry leaves distinct, and misses further points near the edges by about 3 meV.", "Each mass is that of one parabolic band with as many electrons and the same conductivity or Seebeck coefficient.", "The values without an axis are for grains of all orientations side by side. In so low a symmetry the axes are the conductivity's principal ones, which are found anew at each doping and temperature.", "While one sign of carrier conducts, the coefficient depends on how the relaxation time changes with energy, and not on its length. The second set of values has scattering in proportion to the density of states, which in doped crystals missed measurements by more, nearly always falling short, and sometimes had the wrong sign.", "The highest power factor is sought among the dopings of 10¹⁷ to 10²¹ per cm³ that give the coefficient the carriers' own sign, and leave the Fermi level within 0.5 eV of the gap.", "Doping only moves the Fermi level in the static crystal's bands, which is crude at 10²¹ per cm³. Phonon drag and polarons are left out, and whether the crystal can be so doped or so heated isn't calculated.", "The remaining notes are on the crystal's structure and ground state.", "The gap in r²SCAN is typically 20 to 30% too narrow, by our tests.", "With spin–orbit coupling a gap in r²SCAN is usually too narrow, so it needn't be nearer the real one than the gap without."], "values": {"net_doping_per_cm3": [1e+18, 1e+19, 1e+20, 1e+21], "seebeck_coefficient_microvolt_per_K": {"300 K": [-510, -315, -144, -54], "600 K": [-626, -428, -240, -94], "900 K": [-691, -493, -299, -125]}, "seebeck_coefficient_with_scattering_by_density_of_states_microvolt_per_K": {"300 K": [-440, -246, -78, 15], "600 K": [-539, -342, -153, -10], "900 K": [-605, -407, -213, -45]}, "seebeck_coefficient_by_axis_microvolt_per_K": {"best conducting": {"300 K": [-510, -315, -143, -53], "600 K": [-623, -426, -238, -91], "900 K": [-686, -488, -293, -117]}, "second": {"300 K": [-510, -314, -142, -41], "600 K": [-617, -419, -230, -78], "900 K": [-678, -480, -286, -112]}, "third": {"300 K": [-510, -316, -153, -82], "600 K": [-655, -458, -273, -128], "900 K": [-728, -530, -336, -159]}}, "conductivity_over_relaxation_time_1e18_per_ohm_m_s": {"300 K": [0.041, 0.41, 3.7, 21], "600 K": [0.03, 0.3, 2.8, 18], "900 K": [0.021, 0.21, 2.0, 15]}, "conductivity_over_relaxation_time_by_axis_1e18_per_ohm_m_s": {"best conducting": {"300 K": [0.054, 0.53, 4.8, 27], "600 K": [0.038, 0.38, 3.5, 23], "900 K": [0.027, 0.27, 2.5, 18]}, "second": {"300 K": [0.052, 0.52, 4.7, 24], "600 K": [0.037, 0.36, 3.4, 20], "900 K": [0.025, 0.24, 2.3, 16]}, "third": {"300 K": [0.018, 0.18, 1.6, 13], "600 K": [0.014, 0.14, 1.4, 12], "900 K": [0.012, 0.12, 1.2, 10]}}, "fermi_level_above_the_conduction_band_bottom_eV": {"300 K": [-0.09, -0.03, 0.05, 0.2], "600 K": [-0.25, -0.13, 0.0, 0.17], "900 K": [-0.44, -0.26, -0.08, 0.14]}, "conductivity_mass_in_electron_masses": {"300 K": [0.68, 0.69, 0.76, 1.3], "600 K": [0.94, 0.95, 1.0, 1.6], "900 K": [1.3, 1.3, 1.4, 1.9]}, "seebeck_mass_in_electron_masses": {"300 K": [1.1, 1.1, 1.2, 1.8], "600 K": [1.4, 1.4, 1.5, 1.7], "900 K": [1.5, 1.5, 1.6, 1.6]}, "highest_power_factor_over_relaxation_time_1e10_W_per_m_K2_s": {"300 K": 7.8, "600 K": 20, "900 K": 26}, "doping_at_that_power_factor_per_cm3": {"300 K": 2e+20, "600 K": 4e+20, "900 K": 5e+20}, "seebeck_coefficient_at_that_power_factor_microvolt_per_K": {"300 K": -120, "600 K": -153, "900 K": -176}, "gap_of_these_bands_eV": 2.46}, "structure": {"cell": {"a": 6.954, "b": 11.937, "c": 5.796, "beta": 113.43}, "sites": [["Tl", "4e", 0.2485, 0.087, 0.2737], ["B", "4e", 0.1997, 0.7298, 0.1416], ["S", "4e", 0.0347, 0.6967, 0.7973], ["S", "4e", 0.31, 0.5962, 0.3299], ["S", "4e", 0.4441, 0.6816, 0.6694]], "relaxed_in": "r²SCAN", "starting_structure": "a measured one from the Crystallography Open Database"}, "ground_state": {"method": "r²SCAN", "program": "dft", "energy_above_hull_meV_per_atom": 8, "magnetic_order": "none"}, "notes_on_the_results": {"notes": ["The bands are r²SCAN's, corrected by a fit to HSE06's own levels at 36 k-points. Near the edges the fit misses a point that is left out of it by about 7 meV, on average.", "The bands have a gap of 2.46 eV, against a gap of 1.84 eV in r²SCAN with spin–orbit coupling.", "Within 0.3 eV of their bottom, the conduction bands have minima at a point near k = (0.13, 0, 0.29) (2 valleys), at a point near k = (0.48, 0.5, −0.33) (2 valleys, 0.23 eV higher) and at a point near k = (0.35, 0, 0.26) (2 valleys, 0.27 eV higher). Here k is in the reciprocal axes of the conventional cell. Near the valence band's top the fit misses one of HSE06's own levels by 25 meV. Valleys with a barrier of under 15 meV between them count as one."]}, "run_times": {"this_property": ["r²SCAN+SOC single point with band energies, 6 runs (20 atoms, 24 k-points): from 21 s (bands at 6 k-points) to 86 s (bands at 81 k-points) on 16 vCPUs, summing to 5.1 min.", "Gaussian-process model of a hybrid's correction to the bands, 3 runs: 2 s each on 4 vCPUs (AMD EPYC), summing to 6 s.", "HSE06+SOC single point with band energies, 2 runs (20 atoms, 10 k-points, light settings): 2.6 min (bands at 12 k-points) and 2.8 min (bands at 18 k-points) on 32 vCPUs (Intel Xeon).", "BoltzTraP2, band interpolation and Boltzmann transport (20 atoms, 13 bands, 224 irreducible k-points): 5 s on 4 vCPUs (AMD EPYC).", "BoltzTraP2, band interpolation and search for valleys (20 atoms, 13 bands, 224 irreducible k-points): 2 s on 4 vCPUs (AMD EPYC).", "Together these used 4.2 vCPU-hours."]}}